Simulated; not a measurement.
{"formula": "Ni21B6Sb2", "space_group": "Fm-3m", "property": "orbital make-up of the electronic states", "method": {"name": "r²SCAN, with Löwdin's projections of the states", "program": "our DFT code", "known_error": "In our tests on 61 crystals, our DFT code and VASP agreed within 0.05 eV on a centre and 1 point on a share nine times in ten, but another choice of orbitals often changes a share by 10 to 60% of itself, and typically moves a centre by 0.1 eV, or by 0.3 for an early metal's d and 0.7 for a metal's p."}, "notes": ["Our DFT code projects the states on free atoms' orbitals, made orthogonal by Löwdin's method, and our own script averages over energy, so counts and shares are approximate.", "A shell's centre is the mean energy of the middle 80% of its filled states, over all its element's atoms, and its marks are the means around their 10% and 90% points. Its count includes its share of the bonds, so a formally empty shell has one too.", "Energies are from the Fermi level, and states are counted down to −12 eV, or −17 for B 2p, Sb 5s and Sb 5p. A shell may have gaps between its marks, so its centre is a mean and needn't be a level. Weight in a distant band can pull a mark far out, and the centre too.", "Densities of states are of both spins, and are converged to about 5%, except beside narrow peaks and in dips. Those at the Fermi level are averaged over about 0.1 eV, so beside a steep edge they take in its tail.", "The rest of the states lies in shells that aren't named, such as most elements' outer s, or in no orbital, as between the atoms. Most metals' empty p shells aren't projected on, so their neighbours' counts and shares take in part of that weight.", "These states are calculated without spin–orbit coupling, which would split Sb 5p.", "The remaining notes are on the crystal's structure and ground state.", "r²SCAN can give a metal moments that are too large, or that the real one lacks, and can choose the wrong order."], "structure": {"cell": {"a": 10.492}, "sites": [["Ni", "4a", 0, 0, 0], ["Ni", "32f", 0.3843, 0.3843, 0.3843], ["Ni", "48h", 0, 0.168, 0.168], ["B", "24e", 0.272, 0, 0], ["Sb", "8c", 0.25, 0.25, 0.25]], "relaxed_in": "r²SCAN", "starting_structure": "a measured one from the Crystallography Open Database"}, "values": {"filled_shells": {"Ni 3d": {"electrons_per_atom": 8.8, "centre_eV": -2.22, "lower_mark_eV": -4.4, "upper_mark_eV": -0.6}, "B 2p": {"electrons_per_atom": 2.8, "centre_eV": -4.82, "lower_mark_eV": -6.9, "upper_mark_eV": -2.4}, "Sb 5s": {"electrons_per_atom": 1.6, "centre_eV": -11.07, "lower_mark_eV": -12.4, "upper_mark_eV": -5.7}, "Sb 5p": {"electrons_per_atom": 3.5, "centre_eV": -5.32, "lower_mark_eV": -7.3, "upper_mark_eV": -2.2}}, "states_at_the_fermi_level_per_eV_per_atom": 0.61, "mean_states_per_eV_per_atom_in_ranges_from_the_fermi_level": {"−1.5 to 0 eV": 1.51, "−0.3 to 0 eV": 0.71, "0 to 0.3 eV": 0.64, "0 to 1.5 eV": 0.39}, "shares_at_the_fermi_level_percent": {"Ni 3d": 82, "B 2p": 7, "Sb 5p": 3, "Sb 5s": 2, "the rest": 7}, "states_at_the_fermi_level_per_eV_per_atom_of_its_element": {"Ni 3d": 0.69, "B 2p": 0.2, "Sb 5s": 0.14, "Sb 5p": 0.24}}, "ground_state": {"method": "r²SCAN", "program": "our DFT code", "energy_above_hull_meV_per_atom": 0, "magnetic_order": "ferromagnetic"}, "notes_on_the_results": {"notes": ["Within 1.5 eV of the Fermi level the density of states, per eV and atom and averaged over about 0.1 eV, is highest (2.51) at −1.30 eV. Within 1.5 eV of the Fermi level it is lowest (0.12) at +1.30 eV."]}, "run_times": {"this_property": ["Our DFT code, r²SCAN single point with density of states, 2 runs (29 atoms, 11×11×11 k-mesh for the density of states, spin-polarised): 77 s (6×6×6 k-mesh) and 2.1 min (9×9×9 k-mesh) on 16 vCPUs (AMD EPYC)."]}}